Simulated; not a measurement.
{"formula": "Ta3As", "space_group": "C2/c", "property": "relaxed structure and formation energy", "method": {"name": "r²SCAN", "program": "our DFT code", "known_error": "On compounds other than oxides and halides in our tests, it missed measured formation enthalpies by 0.06 eV per atom and volumes by 1.6% on average. Its competing phases and elements may have used any of our builds. Put on one zero, their energies agreed within 0.13 meV per atom in nine of ten, but about one magnetic run in fifty ended in another state."}, "notes": ["A learned potential took the relaxation's first steps, and DFT finished it. No distortion of lower symmetry was looked for, except any that an order of spins or orbitals brings, so the crystal may be unstable against one.", "The values with spin–orbit coupling rest on a further run, with no atom moved. All the others leave it out. In our tests on six compounds, our DFT code and VASP differed by 0.01 eV per atom on average in the coupling's effect on the formation energy.", "The hull is built from a list of measured and predicted phases of these elements, in the same method. Most of those were relaxed by a learned potential and then loosely by DFT, which in a few left the potential's cell as it was.", "In our tests the cohesive energies of 22 transition metals missed by 0.4 eV per atom on average, and a compound carries its elements' errors in proportion.", "The states at the Fermi level are averaged over about 0.1 eV.", "A label such as Ta1 counts that element's sites, in the structure's order.", "The formation energy is relative to bcc Ta and black As (not its usual form).", "A real form can lie above another if it is made at high pressure or temperature. DFT can also misrank two forms, as r²SCAN puts rutile above anatase, and hcp Co above bcc."], "values": {"formation_energy_eV_per_atom": -0.391, "energy_above_hull_meV_per_atom": 11, "cohesive_energy_eV_per_atom": 7.08, "band_gap_eV": 0.0, "states_at_fermi_level_per_eV_per_atom": 0.51, "unenhanced_sommerfeld_coefficient_mJ_per_K2_per_mol_of_atoms": 1.21, "density_g_per_cm3": 14.98, "volume_Å3_per_atom": 17.12, "magnetic_order": "none", "formation_energy_with_spin_orbit_eV_per_atom": -0.408, "band_gap_with_spin_orbit_eV": 0.0, "states_at_fermi_level_with_spin_orbit_per_eV_per_atom": 0.46, "dimensions_of_bonding": 3, "is_polar": false, "nearest_neighbours_Å": {"Ta–As": 2.61}, "neighbours": {"Ta1": "3 As (1 at 2.61, 1 at 2.67 and 1 at 3.22 Å) and 11 Ta at 2.85 to 3.44 Å [1 more As at 3.61 Å]", "Ta2 and Ta3": "4 As at 2.62 to 2.67 Å and 11 Ta at 2.85 to 3.64 Å", "Ta4": "2 As at 2.62 and 2.67 Å and 12 Ta at 2.69 to 3.29 Å", "Ta5": "3 As (1 at 2.61, 1 at 2.63 and 1 at 3.01 Å) and 11 Ta at 2.91 to 3.64 Å [1 more As at 3.51 Å]", "Ta6": "2 As at 2.62 and 2.66 Å and 12 Ta at 2.66 to 3.29 Å", "As1 and As2": "9 Ta (8 at 2.61 to 2.67 and 1 at 3.01 to 3.22 Å)"}, "lowest_mixture_of_other_formulas": [{"formula": "Ta2As", "space_group": "Pnnm", "share_of_atoms": 0.75, "formation_energy_eV_per_atom": -0.475, "structure_is_from": "the Materials Project"}, {"formula": "Ta", "space_group": "P-42_1m", "share_of_atoms": 0.25, "formation_energy_eV_per_atom": -0.01, "lies_below_the_elements_reference": true, "structure_is_from": "the Materials Project"}], "energy_above_that_mixture_meV_per_atom": -32}, "measured": ["Measured: volume 17.00 Å³/atom (diffraction)."], "structure": {"cell": {"a": 14.718, "b": 5.108, "c": 14.573, "beta": 90.67}, "sites": [["Ta", "8f", 0.0485, 0.251, 0.0062], ["Ta", "8f", 0.0663, -0.0018, 0.3292], ["Ta", "8f", 0.0743, 0.4897, 0.6776], ["Ta", "8f", 0.1588, 0.246, 0.5044], ["Ta", "8f", 0.2417, 0.2425, 0.2976], ["Ta", "8f", 0.2471, 0.2305, 0.9091], ["As", "8f", 0.1001, 0.4996, 0.8595], ["As", "8f", 0.1141, 0.0136, 0.1563]], "relaxed_in": "r²SCAN", "before_relaxation": {"source": "a calculated one from the Materials Project", "space_group": "C2/c", "cell": {"a": 14.756, "b": 5.106, "c": 14.583, "beta": 90.35}, "sites": [["Ta", "8f", 0.0488, 0.2501, 0.002], ["Ta", "8f", 0.0688, 0.0021, 0.3275], ["Ta", "8f", 0.0716, 0.4938, 0.6747], ["Ta", "8f", 0.1584, 0.2487, 0.5015], ["Ta", "8f", 0.247, 0.2401, 0.2978], ["Ta", "8f", 0.249, 0.2302, 0.9092], ["As", "8f", 0.1051, 0.4946, 0.8541], ["As", "8f", 0.1101, 0.01, 0.1516]]}}, "notes_on_the_results": {"notes": ["Through its 2 to 4 As, each Ta shares edges with 0 to 7 Ta, and corners with 14 to 18 Ta (Ta–As–Ta 62 to 151°).", "The crystal lies 11 meV per atom above another structure of this formula, one from the Materials Project in space group P4_2/n. That structure has a formation energy of −0.402 eV per atom and 17.1 Å³ per atom, and is listed with 32 atoms in its primitive cell. On its own mesh of k-points, that structure's gap is zero in r²SCAN. The Materials Project or the COD lists a sample in that space group.", "The relaxed crystal is itself among the listed phases, one from the Materials Project, and the Materials Project or the COD lists a sample in its space group.", "No lower state came from starting with parallel or opposed spins."]}, "run_times": {"relaxation_and_ground_state": ["The learned potential PET-MAD, first guess at the structure, which DFT may not use (32 atoms): 14 s on 4 vCPUs (Intel Xeon).", "Our DFT code, r²SCAN single point, 15 runs: from 16 s (32 atoms, 80 k-points, light settings) to 99 s (32 atoms, 80 k-points, spin-polarised, light settings) on 16 vCPUs (AMD EPYC), summing to 13 min.", "Our DFT code, r²SCAN relaxation (32 atoms, 80 k-points, 10 steps): 1.7 min on 16 vCPUs (AMD EPYC).", "Our DFT code, r²SCAN single point with band energies (32 atoms, 80 k-points, bands at 156 k-points): 1.7 min on 16 vCPUs (AMD EPYC).", "Our DFT code, r²SCAN single point with density of states (32 atoms, 40 k-points, 320-point k-mesh for the density of states): 39 s on 16 vCPUs (AMD EPYC).", "Our DFT code, r²SCAN+SOC single point with density of states (32 atoms, 40 k-points, 320-point k-mesh for the density of states): 3.1 min on 16 vCPUs (AMD EPYC).", "Together these used 5.4 vCPU-hours."]}}